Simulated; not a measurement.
{"formula": "ReBr2Cl2", "space_group": "C2/m", "property": "magnetic ground state among collinear orders", "method": {"name": "r²SCAN+rVV10", "program": "dft", "known_error": "On insulators without a U in our tests, it told rightly whether a magnet has a net moment or is an antiferromagnet in 124 of 135, missed measured ordered moments by 0.4 μB on average, and gave an order to 9 of 22 that really have none. Its competing phases and elements may have used any of our builds. Put on one zero, their energies agreed within 0.13 meV per atom in nine of ten, but about one magnetic run in fifty ended in another state."}, "notes": ["The moments are spins alone, and a site's is that within a sphere whose radius is about 0.4 of its atom's shortest bond. That holds only a third to three quarters of a 4d or 5d ion's spin.", "The values with spin–orbit coupling rest on a further run, with no atom moved and the spins started along c. All the others leave it out.", "The crystal's structure is within 0.1 Å of space group Immm.", "Without a U, the gap in r²SCAN+rVV10 of a compound with moments on an open d shell can be several times too narrow.", "With spin–orbit coupling a gap in r²SCAN+rVV10 is usually too narrow, so it needn't be nearer the real one than the gap without.", "The magnetic orders were compared without spin–orbit coupling, which is strong on Re, and can change which is lowest."], "caution": "Some of these results are doubtful; see the notes after them.", "structure": {"cell": {"a": 12.187, "b": 6.679, "c": 7.95, "beta": 130.53}, "sites": [["Re", "4g", 0, 0.2045, 0], ["Br", "4i", 0.2227, 0, 0.2207], ["Br", "4i", 0.3163, 0, 0.8179], ["Cl", "8j", 0.001, 0.2334, 0.2898]], "relaxed_in": "r²SCAN+rVV10", "starting_structure": "a calculated one from the Open Quantum Materials Database"}, "values": {"magnetic_order": "antiferromagnetic", "kind_of_order_is_decided_in_this_method": true, "net_moment_μB_per_formula_unit": 0.0, "site_moments_μB": {"Re": [1.05, -1.05], "Cl": [0.11, -0.11]}, "with_spin_orbit": {"sizes_of_spin_moments_μB": {"Re": 1.01}}, "without_it_on_the_same_k_points": {"sizes_of_spin_moments_μB": {"Re": 1.05}}, "list_of_orders": [{"order": "spins opposed in all of the Re–Re pairs at 2.63 Å, all at 3.98 Å and all at 6.18 Å", "energy_meV_per_magnetic_atom": -65}, {"order": "the ground state's order (spins opposed in all of the Re–Re pairs at 2.63 Å, all at 3.98 Å and half at 6.18 Å)", "energy_meV_per_magnetic_atom": -64}, {"order": "spins opposed in all of the Re–Re pairs at 2.63 Å, none at 3.98 Å and half at 6.18 Å", "energy_meV_per_magnetic_atom": -63}, {"order": "spins opposed in all of the Re–Re pairs at 2.63 Å, all at 3.98 Å and none at 6.18 Å", "energy_meV_per_magnetic_atom": -61}, {"order": "parallel spins (0.6 μB on Re)", "energy_meV_per_magnetic_atom": 0}]}, "ground_state": {"method": "r²SCAN+rVV10", "program": "dft", "energy_above_hull_meV_per_atom": 0}, "notes_on_the_results": {"notes": ["By their coarse meshes of k-points, the list's energies can be several meV off.", "Spins are opposed in all of the Re–Re pairs at 2.73 Å and in all at 3.95 Å.", "This is the lowest state found from 11 collinear starts. The list's distances and energies, per Re, are from rougher runs with fewer k-points, on the structure relaxed from parallel spins. With the two compared states relaxed and with the full k-points, this state lies 82 meV per Re below parallel spins. The order that is lowest in the list has no final run to set against this one, so the pattern of the opposed spins is in doubt. The list leaves out further states, from −8.5 up."]}}